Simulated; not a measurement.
{"formula": "NaLiHfO3", "space_group": "C2/c", "property": "electric field gradients and quadrupole couplings", "method": {"name": "r²SCAN", "program": "dft", "known_error": "In our tests on 74 crystals, 83 quadrupole couplings of various elements lay typically 10% from the measured ones, and within 25% four times in five, though small ones can be far off."}, "notes": ["The gradients are for atoms at rest. Vzz is the tensor's principal value of largest size. A coupling is the size of eQVzz/h, for the isotope's tabulated quadrupole moment Q (Stone, IAEA, INDC(NDS)-0833, 2021). A site's number counts its element's sites in the structure's order.", "Spin–orbit coupling is left out, which can move the gradients at and beside Hf. In our tests it moved some heavy elements' by next to nothing, and Bi's in Bi₂Se₃ by over half.", "The remaining notes are on the crystal's structure and ground state.", "The gap in r²SCAN is typically 20 to 30% too narrow, by our tests."], "caution": "Some of these results are doubtful; see the notes after them.", "structure": {"cell": {"a": 5.786, "b": 9.263, "c": 5.565, "beta": 116.14}, "sites": [["Na", "4e", 0, 0.2416, 0.25], ["Li", "4e", 0, 0.9244, 0.25], ["Hf", "4e", 0, 0.5892, 0.25], ["O", "4c", 0.25, 0.25, 0], ["O", "8f", 0.2182, 0.4368, 0.5348]], "relaxed_in": "r²SCAN", "starting_structure": "a calculated one, made by putting other elements into a structure from the Materials Project or the Crystallography Open Database and relaxing it with the learned potential PET-OMat"}, "values": {"sites": {"Na": {"Vzz_1e21_V_per_m2": -0.8, "asymmetry": 0.81, "Vzz_axis": "along b", "isotope": "23Na", "quadrupole_coupling_size_MHz": 2.01, "highest_NQR_line_MHz": 1.11}, "Li": {"Vzz_1e21_V_per_m2": 0.29, "asymmetry": 0.07, "isotope": "7Li", "quadrupole_coupling_size_MHz": 0.277, "highest_NQR_line_MHz": 0.139}, "Hf": {"Vzz_1e21_V_per_m2": -6.29, "asymmetry": 0.08, "isotope": "177Hf", "quadrupole_coupling_size_MHz": 513, "highest_NQR_line_MHz": 110}, "O1": {"Vzz_1e21_V_per_m2": -0.94, "asymmetry": 0.27, "isotope": "17O", "quadrupole_coupling_size_MHz": 0.579, "highest_NQR_line_MHz": 0.171}, "O2": {"Vzz_1e21_V_per_m2": -1.09, "asymmetry": 0.15, "isotope": "17O", "quadrupole_coupling_size_MHz": 0.672, "highest_NQR_line_MHz": 0.201}}}, "ground_state": {"method": "r²SCAN", "program": "dft", "energy_above_hull_meV_per_atom": 22, "magnetic_order": "none"}, "notes_on_the_results": {"notes": ["Where the asymmetry is near 1, Vzz's sign and axis say little."]}, "run_times": {"this_property": ["r²SCAN single point with electric field gradients (12 atoms, 294 k-points): 29 s on 4 vCPUs (Intel Xeon)."]}}